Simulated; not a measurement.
{"formula": "Hf3TiSb2", "space_group": "Immm", "property": "surface energy and work function", "of": {"face": "(0 1 1)", "terminations": ["Sb, with Ti at 0.56 Å beneath it as cut", "Hf, with Hf at 0.70 Å and Hf at 1.41 Å beneath it as cut"]}, "method": {"name": "r²SCAN on a slab", "program": "dft", "known_error": "In our r²SCAN tests on four faces of Fe and Ni, work functions were 0.25 to 1.0 eV too low, and Fe's mean surface energy matched measurement; other magnets' are untested."}, "notes": ["The slab was started in the crystal's magnetic order, and no other was tried at the face.", "The surface stress is rough: in our test on one face of a metal, it went from 0.8 to 1.9 N/m with the mesh and the thickness.", "The moments are sizes, for each element's outermost atoms, however deep those lie. Each is within a sphere whose radius is about 0.4 of its atom's shortest bond, so a change in that bond at the face changes the value by that alone.", "The slab's two sides differ, so its energy and stress are their means, and any pair of numbers is in the order of the terminations.", "The slab is bare and stoichiometric. A learned potential (PET-OMat) chose its cut and starting positions, from which r²SCAN relaxed it, with its middle held. A reconstruction may have been missed, and no other thickness was tried.", "The values leave out spin–orbit coupling."], "caution": "Some of these results are doubtful; see the notes after them.", "structure": {"cell": {"a": 3.912, "b": 4.217, "c": 15.302}, "sites": [["Hf", "2a", 0, 0, 0], ["Hf", "4j", 0.5, 0, 0.1735], ["Ti", "2c", 0.5, 0.5, 0], ["Sb", "4j", 0.5, 0, 0.3628]], "relaxed_in": "r²SCAN", "starting_structure": "a calculated one from the Alexandria database", "slab": {"atoms": 36, "thickness_A": 12.2, "surface_cell": {"a": 7.83, "b": 8.17, "gamma": 76.2}}}, "values": {"mean_surface_energy_J_per_m2": 1.68, "work_function_eV": [4.24, 3.66], "mean_tensile_surface_stress_averaged_over_directions_N_per_m": 2.1, "outer_atoms_move_out_from_slab_middle_A": [{"Sb": -0.03}, {"Hf": -0.29}], "moment_within_spheres_of_topmost_atoms_μB": [{"Ti": 1.13}, {"Ti": {"least": 0.14, "greatest": 0.7}}], "their_moment_within_spheres_in_the_crystal_μB": [{"Ti": 0.76}, {"Ti": 0.76}]}, "ground_state": {"method": "r²SCAN", "program": "dft", "energy_above_hull_meV_per_atom": 4, "magnetic_order": "antiferromagnetic"}, "notes_on_the_results": {"notes": ["The cut breaks 22.5 Hf–Sb (2.90 to 2.97 Å), 12.9 Hf–Ti (2.88 to 3.39 Å) and 6.4 Hf–Hf (3.70 to 3.72 Å) bonds per nm², for the two new faces together.", "Another cut of this face gives 1.6 J/m², as the mean of its two sides.", "Another cut of this face, which the learned potential puts about as low or lower, wasn't calculated to the end or failed a check.", "The remaining notes are on the crystal's structure and ground state.", "Only some starts reach its moments, and DFT often gives such a metal moments that the real one lacks, so this one's may not be real."]}, "run_times": {"this_property": ["The learned potential PET-OMat, first guess at the structure, which DFT may not use (12 atoms): 14 s on 4 vCPUs (AMD EPYC).", "The learned potential PET-OMat, screening and relaxations of candidate slabs, 3 runs (at most 96 atoms): from 68 s (1 face) to 4.0 min (12 faces) on 16 vCPUs (AMD EPYC), summing to 6.4 min.", "r²SCAN relaxation in a fixed cell, 7 runs (spin-polarised, cell with vacuum): from 3.8 min (24 atoms, 45 k-points, 4 steps) to 35 min (36 atoms, 25 k-points, 10 steps) on 16 vCPUs (Intel Xeon), summing to 2.2 h.", "r²SCAN single point, 11 runs (spin-polarised): from 1.7 min (24 atoms, 91 k-points, cell with vacuum) to 21 min (48 atoms, 49 k-points, cell with vacuum) on 16 vCPUs (Intel Xeon), summing to 1.9 h.", "Together these used 67 vCPU-hours.", "These runs were for 7 cuts of its faces together."]}}